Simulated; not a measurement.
{"formula": "BiB3O6", "space_group": "P2_1/c", "property": "Raman spectrum", "method": {"name": "harmonic modes at Γ, from force constants, Born charges and Raman tensors by perturbation theory in r²SCAN, with Placzek's formula for a powder's areas at 532 nm and 300 K, off resonance", "program": "The DFT code, with our own scripts for the modes, their symmetries and their areas", "known_error": "In our tests on 40 insulators, half of 110 measured Raman lines were met within 1.4%, and nine in ten within 7%; the line of largest area was the one that is measured strongest in 8 of 10 crystals (whose spectra we took from memory), and no efficiency was set against a measured one."}, "notes": ["Strongest means of largest area. Widths aren't calculated, and a narrow line may stand taller.", "Only a few kinds of bond are examined in naming a mode's motion, so it may also stretch others.", "The vibrations are calculated without spin–orbit coupling, which can shift them with such heavy atoms.", "The remaining notes are on the crystal's structure and ground state.", "With spin–orbit coupling a gap in r²SCAN is usually too narrow, so it needn't be nearer the real one than the gap without."], "caution": "Some of these results are doubtful; see the notes after them.", "values": {"lines_allowed_by_symmetry": 60, "strongest_line_cm-1": 199, "strongest_line_percent_of_area": 16, "strongest_line_efficiency_1e-9_per_cm_per_sr": 140, "total_efficiency_1e-9_per_cm_per_sr": 920, "lines": [{"frequency_cm-1": 67, "symmetry": "Ag", "area_percent_of_strongest": 30, "kinetic_energy_and_motion": "Bi 98%"}, {"frequency_cm-1": 72, "symmetry": "Bg", "area_percent_of_strongest": 14, "kinetic_energy_and_motion": "Bi 93%"}, {"frequency_cm-1": 90, "symmetry": "Ag", "area_percent_of_strongest": 75, "kinetic_energy_and_motion": "Bi 89%"}, {"frequency_cm-1": 92, "symmetry": "Bg", "area_percent_of_strongest": 11, "kinetic_energy_and_motion": "Bi 79%, O 19%"}, {"frequency_cm-1": 108, "symmetry": "Ag", "area_percent_of_strongest": 57, "kinetic_energy_and_motion": "O 48%, Bi 42%"}, {"frequency_cm-1": 125, "symmetry": "Bg", "area_percent_of_strongest": 11, "kinetic_energy_and_motion": "Bi 76%, O 22%"}, {"frequency_cm-1": 129, "symmetry": "Ag", "area_percent_of_strongest": 63, "kinetic_energy_and_motion": "Bi 62%, O 34%"}, {"frequency_cm-1": 152, "symmetry": "Bg", "area_percent_of_strongest": "<1", "kinetic_energy_and_motion": "O 56%, Bi 41%"}, {"frequency_cm-1": 199, "symmetry": "Ag", "area_percent_of_strongest": 100, "kinetic_energy_and_motion": "O 74%, B 21%"}, {"frequency_cm-1": 199, "symmetry": "Bg", "area_percent_of_strongest": 1, "kinetic_energy_and_motion": "O 86%"}, {"frequency_cm-1": 233, "symmetry": "Ag", "area_percent_of_strongest": 30, "kinetic_energy_and_motion": "O 90%"}, {"frequency_cm-1": 240, "symmetry": "Bg", "area_percent_of_strongest": 2, "kinetic_energy_and_motion": "O 85%"}, {"frequency_cm-1": 260, "symmetry": "Ag", "area_percent_of_strongest": 28, "kinetic_energy_and_motion": "O 98%"}, {"frequency_cm-1": 276, "symmetry": "Bg", "area_percent_of_strongest": 2, "kinetic_energy_and_motion": "O 88%"}, {"frequency_cm-1": 279, "symmetry": "Ag", "area_percent_of_strongest": 14, "kinetic_energy_and_motion": "O 87%"}, {"frequency_cm-1": 308, "symmetry": "Ag", "area_percent_of_strongest": 12, "kinetic_energy_and_motion": "O 88%"}, {"frequency_cm-1": 323, "symmetry": "Bg", "area_percent_of_strongest": "<1", "kinetic_energy_and_motion": "O 80%, B 20%"}, {"frequency_cm-1": 345, "symmetry": "Bg", "area_percent_of_strongest": "<1", "kinetic_energy_and_motion": "O 89%"}, {"frequency_cm-1": 378, "symmetry": "Ag", "area_percent_of_strongest": 3, "kinetic_energy_and_motion": "O 89%"}, {"frequency_cm-1": 399, "symmetry": "Bg", "area_percent_of_strongest": "<1", "kinetic_energy_and_motion": "O 87%"}, {"frequency_cm-1": 415, "symmetry": "Bg", "area_percent_of_strongest": "<1", "kinetic_energy_and_motion": "O 79%, B 21%"}, {"frequency_cm-1": 430, "symmetry": "Ag", "area_percent_of_strongest": 8, "kinetic_energy_and_motion": "O 90%"}, {"frequency_cm-1": 460, "symmetry": "Bg", "area_percent_of_strongest": "<1", "kinetic_energy_and_motion": "O 89%"}, {"frequency_cm-1": 478, "symmetry": "Ag", "area_percent_of_strongest": 6, "kinetic_energy_and_motion": "O 95%"}, {"frequency_cm-1": 493, "symmetry": "Bg", "area_percent_of_strongest": "<1", "kinetic_energy_and_motion": "O 83%, B 17%"}, {"frequency_cm-1": 532, "symmetry": "Ag", "area_percent_of_strongest": 2, "kinetic_energy_and_motion": "O 85%"}, {"frequency_cm-1": 549, "symmetry": "Ag", "area_percent_of_strongest": 7, "kinetic_energy_and_motion": "O 76%, B 24%"}, {"frequency_cm-1": 551, "symmetry": "Bg", "area_percent_of_strongest": "<1", "kinetic_energy_and_motion": "O 75%, B 25%"}, {"frequency_cm-1": 564, "symmetry": "Bg", "area_percent_of_strongest": "<1", "kinetic_energy_and_motion": "O 80%, B 20%"}, {"frequency_cm-1": 604, "symmetry": "Ag", "area_percent_of_strongest": 22, "kinetic_energy_and_motion": "O 76%, B 24%"}, {"frequency_cm-1": 617, "symmetry": "Bg", "area_percent_of_strongest": "<1", "kinetic_energy_and_motion": "O 73%, B 27%"}, {"frequency_cm-1": 624, "symmetry": "Ag", "area_percent_of_strongest": 8, "kinetic_energy_and_motion": "O 61%, B 39%"}, {"frequency_cm-1": 645, "symmetry": "Ag", "area_percent_of_strongest": 7, "kinetic_energy_and_motion": "O 76%, B 24%"}, {"frequency_cm-1": 672, "symmetry": "Bg", "area_percent_of_strongest": "<1", "kinetic_energy_and_motion": "O 73%, B 27%"}, {"frequency_cm-1": 705, "symmetry": "Ag", "area_percent_of_strongest": 13, "kinetic_energy_and_motion": "O 55%, B 45%"}, {"frequency_cm-1": 716, "symmetry": "Bg", "area_percent_of_strongest": "<1", "kinetic_energy_and_motion": "O 53%, B 47%"}, {"frequency_cm-1": 744, "symmetry": "Ag", "area_percent_of_strongest": 6, "kinetic_energy_and_motion": "O 63%, B 37%"}, {"frequency_cm-1": 761, "symmetry": "Bg", "area_percent_of_strongest": "<1", "kinetic_energy_and_motion": "O 69%, B 31%; stretches B–O"}, {"frequency_cm-1": 775, "symmetry": "Bg", "area_percent_of_strongest": "<1", "kinetic_energy_and_motion": "O 57%, B 43%; stretches B–O"}, {"frequency_cm-1": 775, "symmetry": "Ag", "area_percent_of_strongest": 2, "kinetic_energy_and_motion": "O 79%, B 21%; stretches B–O"}, {"frequency_cm-1": 795, "symmetry": "Bg", "area_percent_of_strongest": "<1", "kinetic_energy_and_motion": "O 86%"}, {"frequency_cm-1": 811, "symmetry": "Ag", "area_percent_of_strongest": 4, "kinetic_energy_and_motion": "O 64%, B 36%; stretches B–O"}, {"frequency_cm-1": 856, "symmetry": "Ag", "area_percent_of_strongest": 6, "kinetic_energy_and_motion": "O 56%, B 44%; stretches B–O"}, {"frequency_cm-1": 868, "symmetry": "Bg", "area_percent_of_strongest": 2, "kinetic_energy_and_motion": "O 66%, B 34%; stretches B–O"}, {"frequency_cm-1": 902, "symmetry": "Ag", "area_percent_of_strongest": 5, "kinetic_energy_and_motion": "B 55%, O 44%; stretches B–O"}, {"frequency_cm-1": 914, "symmetry": "Bg", "area_percent_of_strongest": 5, "kinetic_energy_and_motion": "B 71%, O 29%; stretches B–O"}, {"frequency_cm-1": 948, "symmetry": "Ag", "area_percent_of_strongest": 9, "kinetic_energy_and_motion": "B 60%, O 40%; stretches B–O"}, {"frequency_cm-1": 961, "symmetry": "Ag", "area_percent_of_strongest": 5, "kinetic_energy_and_motion": "B 61%, O 39%; stretches B–O"}, {"frequency_cm-1": 972, "symmetry": "Bg", "area_percent_of_strongest": 5, "kinetic_energy_and_motion": "B 56%, O 44%; stretches B–O"}, {"frequency_cm-1": 998, "symmetry": "Ag", "area_percent_of_strongest": 4, "kinetic_energy_and_motion": "B 78%, O 22%; stretches B–O"}, {"frequency_cm-1": 1000, "symmetry": "Bg", "area_percent_of_strongest": "<1", "kinetic_energy_and_motion": "B 71%, O 29%; stretches B–O"}, {"frequency_cm-1": 1023, "symmetry": "Bg", "area_percent_of_strongest": 1, "kinetic_energy_and_motion": "B 81%, O 19%; stretches B–O"}, {"frequency_cm-1": 1027, "symmetry": "Ag", "area_percent_of_strongest": 5, "kinetic_energy_and_motion": "B 51%, O 49%; stretches B–O"}, {"frequency_cm-1": 1038, "symmetry": "Bg", "area_percent_of_strongest": "<1", "kinetic_energy_and_motion": "O 67%, B 33%; stretches B–O"}, {"frequency_cm-1": 1063, "symmetry": "Ag", "area_percent_of_strongest": 15, "kinetic_energy_and_motion": "B 73%, O 27%; stretches B–O"}, {"frequency_cm-1": 1093, "symmetry": "Bg", "area_percent_of_strongest": 1, "kinetic_energy_and_motion": "B 75%, O 25%; stretches B–O"}, {"frequency_cm-1": 1110, "symmetry": "Ag", "area_percent_of_strongest": 19, "kinetic_energy_and_motion": "B 55%, O 45%; stretches B–O"}, {"frequency_cm-1": 1132, "symmetry": "Bg", "area_percent_of_strongest": 7, "kinetic_energy_and_motion": "B 60%, O 40%; stretches B–O"}, {"frequency_cm-1": 1145, "symmetry": "Ag", "area_percent_of_strongest": 6, "kinetic_energy_and_motion": "B 58%, O 42%; stretches B–O"}, {"frequency_cm-1": 1187, "symmetry": "Bg", "area_percent_of_strongest": "<1", "kinetic_energy_and_motion": "B 54%, O 46%; stretches B–O"}], "optical_modes_by_where_symmetry_allows_them": {"Raman": "30Ag + 30Bg", "infrared": "29Au + 28Bu"}, "mean_electronic_permittivity": 4.05}, "measured": ["Measured on BiB3O6 (monoclinic, C2): electronic permittivity 2.9 (single crystal, along b, 300 K, polarized IR reflectivity).", "Measured on BiB3O6 (monoclinic, C2): electronic permittivity 3.3 (single crystal, along c, 300 K, polarized IR reflectivity)."], "structure": {"cell": {"a": 4.263, "b": 11.713, "c": 7.278, "beta": 91.02}, "sites": [["Bi", "4e", 0.1609, 0.1149, 0.3695], ["B", "4e", 0.2, 0.0926, 0.8687], ["B", "4e", 0.3105, 0.6253, 0.4348], ["B", "4e", 0.319, 0.6614, 0.7941], ["O", "4e", 0.1481, 0.6266, 0.6173], ["O", "4e", 0.1929, 0.5296, 0.3215], ["O", "4e", 0.2117, 0.7223, 0.3246], ["O", "4e", 0.2288, 0.5795, 0.9389], ["O", "4e", 0.3441, 0.1581, 0.7258], ["O", "4e", 0.3559, 0.1162, 0.0411]], "relaxed_in": "r²SCAN", "starting_structure": "a calculated one from the Materials Project"}, "ground_state": {"method": "r²SCAN", "program": "dft", "energy_above_hull_meV_per_atom": 0, "magnetic_order": "none"}, "notes_on_the_results": {"notes": ["The line at 90 cm⁻¹ is 75% as strong as the strongest, so the calculation's error could make them change places.", "In the vibration at 199 cm⁻¹, with the largest move of an atom taken as 0.1 Å, the first-order changes of length include −0.05 to +0.06 Å for Bi–O (2.23 to 2.54 Å long, and changing most at 2.45).", "For the three strongest lines, the sites with at least 15% of the kinetic energy are: O1 (19%) and O5 (15%) in the Ag line at 199 cm⁻¹; Bi (89%) in the Ag line at 90 cm⁻¹; Bi (62%) in the Ag line at 129 cm⁻¹. An element's sites are numbered in the structure's order.", "A separate calculation of its harmonic spectrum, by frozen waves, found no imaginary mode at its own wavevectors.", "The remaining notes are on the crystal's structure and ground state.", "Without spin–orbit coupling, a wide gap in r²SCAN of an oxide of Bi is typically within about 10% of the measured edge of absorption."]}, "run_times": {"this_property": ["r²SCAN DFPT Γ-point phonons, permittivity and Born charges with their ground state (40 atoms, 24 k-points, further k-points of its own for the field's response): 87 s on 16 vCPUs (AMD EPYC).", "r²SCAN DFPT Raman tensors and χ⁽²⁾ with their ground state (40 atoms, 24 k-points, 30-point k-mesh for the density and further k-points of its own for the field's response): 3.0 min on 16 vCPUs (Intel Xeon).", "Together these used 71 vCPU-minutes."]}}